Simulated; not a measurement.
{"formula": "BaSrAs6", "space_group": "Cm", "property": "optical response and colour of a metal", "method": {"name": "r²SCAN+rVV10", "program": "dft", "known_error": "In our tests on 21 metals, its reflectance near 633 nm missed the measured one by 4 percentage points in the median, but by 19 to 28 in copper, TiN and AuAl₂, and in an earlier test by 38 in VN."}, "notes": ["The spectrum is that of independent particles, without local fields or spin–orbit coupling. The free electrons' damping isn't calculated, but taken as 0.1 eV. The transitions between bands are smeared by 0.1 eV, and their lifetimes, which would smooth peaks and dips, are left out.", "A reflectance is a flat surface's at normal incidence, and the colour is that of its mirror reflection in daylight. They and ε are means over polarisations. The film is free-standing and has that mean ε, and the sunlight is AM1.5G. The sphere is far smaller than the wavelength, and a value for a range is a mean over photon energy."], "values": {"unscreened_plasma_energy_of_free_electrons_eV": null, "polarisation_of_plasmon_and_onset": "none, as they are those of the mean ε", "lowest_plasmon_eV": null, "interband_onset_eV": null, "reflectance_percent": {"450 nm": 39, "550 nm": 40, "633 nm": 37, "650 nm": 36}, "permittivity_at_633_nm": {"ε1": 15, "ε2": 6.1}, "interband_ε2": {"0.5 eV": 2.4, "0.75 eV": 2.1, "1 eV": 4.1, "1.25 eV": 5.7, "1.5 eV": 4.9, "2 eV": 6.3, "3 eV": 13, "5 eV": 10}, "colour_CIELAB": {"L*": 69, "a*": -2, "b*": 0, "C*": 2}, "sunlight_absorbed_by_an_opaque_piece_percent": 63, "daylight_through_a_10_nm_film_percent": 35, "width_of_hyperbolic_range_eV": 0.0, "absorption_of_a_small_sphere_in_water_um2_per_um3": {"400 to 700 nm": 7.3, "700 to 1350 nm": 2.2}, "mean_interband_ε2_from_800_to_2500_nm": 3.9}, "structure": {"cell": {"a": 9.909, "b": 7.727, "c": 5.959, "beta": 112.95}, "sites": [["Ba", "2a", 0, 0, 0], ["Sr", "2a", 0.3268, 0, 0.6703], ["As", "2a", 0.664, 0, 0.1252], ["As", "2a", 0.6623, 0, 0.5406], ["As", "4b", 0.0244, 0.2366, 0.5279], ["As", "4b", 0.3027, 0.2302, 0.152]], "relaxed_in": "r²SCAN+rVV10", "starting_structure": "a calculated one from the Open Quantum Materials Database"}, "ground_state": {"method": "r²SCAN+rVV10", "program": "dft", "energy_above_hull_meV_per_atom": 8, "magnetic_order": "none"}, "notes_on_the_results": {"notes": ["In this method it is a semimetal, whose few free carriers depend on how the Fermi level is smeared. Their plasma energy comes out about 1.0 eV (1.4 along b, 0.9 nearly perpendicular to the bc plane and 0.6 at 6° from c), which is too rough to count as a value, and the plasmon gets none either.", "Up to 8 eV, the mean ε₂ of the transitions between bands has a local peak of 15 at 3.6 eV. It is already over 1 at 0.3 eV, the lowest energy that is looked at, so no onset is given.", "At 633 nm, depending on the polarisation, the reflectance runs from 34 to 39%, a contrast of 5 points.", "The absorption of a small sphere of it in water has no strong, clear peak between 0.5 and 5 eV, but rises to 46 μm² per μm³ by 5 eV. The sphere's plasmon needs ε₁ near −3.5 and a small ε₂.", "From 3.90 eV to 5.78 eV, ε₁ is negative for one polarisation and positive for another. But to count as hyperbolic it has to be larger in size than ε₂ in both, and no such range is 0.05 eV wide. Within that stretch it comes nearest at 5.44 eV, where ε is −2.5 + 9.6i at 49° from a and 1.8 + 8.7i at 26° from c."]}, "run_times": {"this_property": ["r²SCAN+rVV10 single point with independent-particle optics (8 atoms, 288 k-points, 68 empty bands): 13 min on 16 vCPUs (AMD EPYC)."]}}